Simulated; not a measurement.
{"formula": "Mg2Al3", "space_group": "R-3m", "property": "electric field gradients and quadrupole couplings", "method": {"name": "r²SCAN", "program": "dft", "known_error": "In our tests on 74 crystals, 83 quadrupole couplings of various elements lay typically 10% from the measured ones, and within 25% four times in five, though small ones can be far off."}, "notes": ["The gradients are for atoms at rest. Vzz is the tensor's principal value of largest size. A coupling is the size of eQVzz/h, for the isotope's tabulated quadrupole moment Q (Stone, IAEA, INDC(NDS)-0833, 2021). A site's number counts its element's sites in the structure's order."], "caution": "Some of these results are doubtful; see the notes after them.", "values": {"sites": {"Mg": {"Vzz_1e21_V_per_m2": 0.24, "asymmetry": 0.0, "isotope": "25Mg", "quadrupole_coupling_size_MHz": 1.18, "highest_NQR_line_MHz": 0.353}, "Al1": {"Vzz_1e21_V_per_m2": -0.86, "asymmetry": 0.0, "Vzz_axis": "along c", "isotope": "27Al", "quadrupole_coupling_size_MHz": 3.06, "highest_NQR_line_MHz": 0.917}, "Al2": {"Vzz_1e21_V_per_m2": -0.84, "asymmetry": 0.0, "Vzz_axis": "along c", "isotope": "27Al", "quadrupole_coupling_size_MHz": 2.97, "highest_NQR_line_MHz": 0.892}}}, "structure": {"cell": {"a": 2.972, "c": 36.139}, "sites": [["Mg", "6c", 0, 0, 0.2039], ["Al", "3a", 0, 0, 0], ["Al", "6c", 0, 0, 0.3951]], "relaxed_in": "r²SCAN", "starting_structure": "a calculated one from the Alexandria database"}, "ground_state": {"method": "r²SCAN", "program": "dft", "energy_above_hull_meV_per_atom": 68, "magnetic_order": "none"}, "notes_on_the_results": {"notes": ["By Löwdin's projections, Al1's p orbital along the axis of Vzz holds 0.68 electrons, and the two across it 0.66 each on average; Al2's p orbital along the axis of Vzz holds 0.96 electrons, and the two across it 0.71 each on average. These counts move charge from anions to cations, so they compare only between sites with like neighbours, and to about 0.03 electron. In our tests such counts followed large changes of a gradient, but not always those of about 10%.", "At Mg, a coarser mesh of k-points may change the gradient by up to a quarter, or by 0.04 × 10²¹ V/m² where it is small."]}, "run_times": {"this_property": ["r²SCAN single point with electric field gradients (5 atoms, 5,292 k-points): 7 s on 16 vCPUs (AMD EPYC).", "r²SCAN single point with electric field gradients (5 atoms, 2,312 k-points): 12 s on 4 vCPUs (AMD EPYC).", "r²SCAN single point (5 atoms, 1,323 k-points): 9 s on 4 vCPUs (AMD EPYC).", "Together these used 3.3 vCPU-minutes."]}}